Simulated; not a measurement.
{"formula": "ZrTiTe4", "space_group": "P2/m", "property": "band gap", "method": {"name": "HSE06, without phonons or spin–orbit coupling, but for the values that name the coupling", "program": "dft", "known_error": "In our tests HSE06 closed several narrow gaps, of up to 0.3 eV, and an optical one of 0.75 eV. A zero can also be false where the real crystal has a lower symmetry."}, "notes": ["The calculation keeps the crystal's symmetry, so it could miss a gap that needs orbitals or charges to order, or atoms to pair."], "values": {"band_gap_eV": 0.0, "band_gap_with_spin_orbit_eV": 0.0}, "structure": {"cell": {"a": 6.744, "b": 3.889, "c": 6.658, "beta": 90.04}, "sites": [["Zr", "1a", 0, 0, 0], ["Ti", "1e", 0.5, 0.5, 0], ["Te", "2m", 0.344, 0, 0.2556], ["Te", "2n", 0.1768, 0.5, 0.735]], "relaxed_in": "r²SCAN+rVV10", "starting_structure": "a calculated one from the Materials Project"}, "ground_state": {"method": "r²SCAN+rVV10", "program": "dft", "energy_above_hull_meV_per_atom": 15, "band_gap_eV": 0.0, "band_gap_with_spin_orbit_eV": 0.0, "magnetic_order": "none"}, "notes_on_the_results": {"notes": ["When HSE06 is made self-consistent with spin–orbit coupling, there is still no gap."]}, "run_times": {"this_property": ["HSE06 single point with band energies (6 atoms, 105 k-points, bands at 5 k-points): 68 s on 16 vCPUs (AMD EPYC).", "HSE06 single point (6 atoms, 105 k-points): 30 s on 16 vCPUs (AMD EPYC).", "r²SCAN+SOC single point with band energies (6 atoms, 168 k-points, with a search for the band edges): 1.9 min on 16 vCPUs (AMD EPYC).", "HSE06+SOC single point with band energies (6 atoms, 105 k-points, bands at 2 k-points): 15 min on 16 vCPUs (Intel Xeon).", "r²SCAN single point, 2 runs (6 atoms): 4 s (48 k-points) and 19 s (504 k-points) on 4 vCPUs (AMD EPYC).", "r²SCAN single point with band energies (6 atoms, 240 k-points, bands at 361 k-points): 37 s on 16 vCPUs (Intel Xeon).", "Together these used 5.1 vCPU-hours."]}}